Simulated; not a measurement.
{"material": "amorphous SiO₂/largely crystalline HfO₂ with an oxide layer of 50% La and 50% Ra", "family": "dipole layers between amorphous silica and largely crystalline hafnia", "design": {"dopant": "La", "codopant": "Ra", "share": 50}, "added_cations_1e14_per_cm2": {"La": 3.63, "Ra": 3.63}, "method": "Learned potentials made this structure. NEP89 quenched the two films, and PET-MAD relaxed them, and then, with every mass set to 25 u, melted the middle of the stack at 5000 K, held it at 3200 K for 4.5 ps, cooled it to 1400 K in 9 ps and then to 100 K, and relaxed it. r²SCAN at 500 eV (PAW, Γ point, dipole correction) then relaxed it for up to 12 steps, towards 0.12 eV/Å. Atoms tagged 0 stayed where the potentials put them, and those tagged 2 moved as one body. The undoped stacks' and crystalline oxides' values were calculated beforehand in the DFT code, with the same PAW files. A threshold shift is the vacuum step of a blank, which is the same stack with a layer of HfO₂, less this stack's.", "check_against_measurements": "This method missed its check: for six elements, differences between mean shifts were 0.32 V off, where 0.25 was allowed and predicting no change gives 0.44. That supports a large change's direction, and not its size. The other quantities are unchecked. No measured shift was compared for Ra.", "limits": "There is no silicon channel, gate metal or fixed charge, and the layer was put at the interface by hand. The potentials have no explicit long-range electrostatics. PET-MAD's energies favour large dipoles more than r²SCAN's do, so it probably exaggerates differences between layers. The slab's free faces can set its gap. The melt's height is fixed by an assumed volume for each oxide, which the added thickness mostly repeats.", "note": "This is one small glass. Its step scatters from glass to glass by 0.6 to 1.2 V, depending on the layer, so only the mean of many is a prediction. A state's shares are as the DFT code divides it among the atoms, and another division would give other shares.", "zero_of_the_shifts": "The blank only adds HfO₂ to HfO₂, which should shift nothing, yet its vacuum step lies 0.26 ± 0.05 V from that of the stack with no layer, for an unknown cause. So the zero of these shifts is unsure by about that much, and those from the blank were mostly more negative than the measured ones.", "threshold_shift_of_all_cells_V": {"mean": -1.103, "standard_error": 0.084, "cells": 127, "mean_from_the_stack_with_no_layer": -0.842}, "r2SCAN": {"vacuum_step_hafnia_less_silica_eV": -0.685, "slab_gap_eV": 4.233, "highest_filled_state_shares": {"O": 0.94, "Si": 0.0, "Hf": 0.06, "Ra": 0.0, "La": 0.0}, "lowest_empty_state_shares": {"O": 0.5, "Si": 0.02, "Hf": 0.18, "Ra": 0.08, "La": 0.21}, "threshold_shift_V": -0.942, "largest_force_left_eV_per_angstrom": 0.077, "dopants": {"La": {"effective_coordination_number": 4.7, "oxygen_bond_angstrom": 2.401, "share_of_its_oxygens_on_Si": 0.53, "share_of_its_oxygens_on_Hf": 0.58}, "Ra": {"effective_coordination_number": 5.99, "oxygen_bond_angstrom": 2.774, "share_of_its_oxygens_on_Si": 0.31, "share_of_its_oxygens_on_Hf": 0.85}}, "Si_O_Si_bridges": 41, "oxygens_on_one_Si": 15, "O_O_bonds": 0}, "structure_from_the_learned_potentials": {"cell_angstrom": [10.5, 10.5, 30.0], "elements": "O O O Si O Si Si Si O O O O O O Si O Si Si O O O O O O Si O Si O O Si Si Si O Si O O O Si Si O O O O O O O O Si O O O Si O Si O O O O O O Si O Si O Si O Si O Si O Si O O O O O O O Hf O O O O O O Hf Hf Hf O Hf O Hf O O Hf O O O O O O O O O O Hf O O Hf O O O O Hf O Hf Hf O O O O Hf O Hf O O Hf O O O Hf Hf O O Hf Hf Hf Hf O Hf Hf O O Hf Ra Ra O La La O O O O O O Ra La Ra O O La O", "tags": "101000111111111001111000110001010101111100111011101011100000001001110000112112112122122211111222121211211222112211112222212112211111212222212221111111111111111111", "positions_angstrom": [[6.925, 7.028, 11.466], [4.009, 0.845, 5.84], [3.032, 10.333, 9.755], [4.506, 9.771, 5.955], [3.148, 3.468, 6.307], [2.521, 4.906, 6.904], [3.518, 5.093, 9.898], [7.888, 4.144, 9.395], [4.18, 9.768, 12.012], [9.117, 9.744, 12.627], [10.091, 1.998, 11.206], [0.787, 9.03, 13.79], [2.247, 5.515, 10.797], [6.348, 8.305, 13.669], [6.28, 1.757, 15.594], [4.399, 2.02, 8.2], [7.486, 9.611, 6.146], [5.054, 2.592, 9.551], [4.713, 1.327, 15.671], [1.524, 8.074, 9.621], [5.791, 9.817, 9.874], [7.993, 0.663, 6.005], [10.472, 0.589, 6.389], [8.596, 8.468, 5.732], [4.456, 10.454, 10.65], [7.198, 5.585, 9.341], [9.773, 7.464, 6.288], [3.448, 8.718, 5.244], [9.188, 4.302, 8.417], [1.588, 9.655, 9.958], [3.411, 1.947, 6.902], [7.182, 7.042, 13.072], [0.634, 7.739, 5.398], [9.58, 3.358, 11.851], [2.069, 1.305, 7.561], [1.007, 9.902, 11.435], [0.564, 7.193, 12.255], [10.452, 8.846, 12.19], [0.756, 5.854, 11.288], [6.588, 3.106, 9.244], [2.666, 6.396, 6.196], [0.243, 10.16, 8.785], [9.613, 8.517, 10.525], [3.956, 3.582, 10.188], [0.21, 4.566, 12.116], [9.349, 5.873, 6.215], [5.058, 1.462, 10.708], [0.652, 10.223, 14.921], [10.369, 6.094, 9.957], [8.902, 1.745, 8.283], [7.069, 0.824, 14.54], [9.834, 4.478, 6.929], [4.742, 5.899, 10.583], [7.182, 4.927, 15.151], [8.378, 3.903, 10.92], [1.863, 9.152, 7.084], [10.144, 7.732, 7.865], [6.03, 9.548, 5.373], [9.42, 3.087, 6.123], [0.948, 4.583, 7.078], [9.185, 1.55, 6.683], [3.348, 5.159, 8.261], [6.156, 6.505, 10.129], [7.209, 9.273, 7.709], [2.166, 7.961, 5.969], [9.101, 3.14, 13.392], [10.441, 7.618, 9.428], [8.644, 7.437, 13.714], [1.078, 0.036, 7.445], [4.611, 9.432, 7.552], [5.838, 8.989, 8.507], [5.655, 7.423, 8.896], [2.818, 3.982, 20.448], [9.626, 10.083, 15.451], [1.62, 4.285, 24.704], [5.373, 6.14, 18.724], [0.162, 7.413, 20.927], [4.059, 0.776, 24.754], [6.403, 7.558, 17.319], [0.322, 4.329, 21.143], [1.656, 2.538, 22.747], [7.273, 8.902, 16.188], [1.619, 0.785, 24.7], [6.872, 7.78, 24.705], [8.52, 9.115, 19.94], [5.497, 4.279, 23.231], [0.249, 4.282, 23.228], [8.165, 6.028, 24.328], [0.822, 4.397, 15.807], [4.415, 2.666, 20.618], [5.666, 4.092, 21.038], [1.603, 5.998, 20.528], [6.224, 5.782, 16.195], [4.062, 4.278, 24.755], [5.497, 0.777, 23.232], [9.31, 0.781, 24.756], [8.022, 6.917, 18.373], [1.658, 9.53, 22.746], [0.969, 1.234, 14.419], [9.313, 4.28, 24.754], [6.908, 5.534, 13.674], [5.647, 7.902, 21.078], [9.628, 2.533, 22.938], [0.726, 9.24, 18.984], [4.669, 2.687, 18.65], [8.163, 9.528, 24.33], [9.633, 9.533, 22.941], [4.38, 2.528, 22.941], [6.742, 9.522, 20.655], [0.746, 2.831, 18.615], [6.907, 6.031, 22.745], [9.631, 6.03, 22.935], [2.537, 6.636, 18.709], [2.043, 8.292, 17.355], [0.072, 5.702, 18.915], [10.072, 4.099, 17.666], [8.162, 2.53, 24.331], [4.382, 9.527, 22.938], [6.908, 9.524, 22.747], [6.872, 4.282, 24.701], [1.621, 7.779, 24.698], [1.9, 9.754, 20.556], [1.658, 6.027, 22.742], [7.943, 9.532, 14.358], [2.197, 7.057, 15.747], [4.382, 6.028, 22.938], [0.246, 0.784, 23.231], [2.855, 1.169, 20.379], [0.427, 0.75, 21.053], [5.653, 0.78, 20.914], [9.785, 7.704, 19.009], [1.259, 2.575, 20.542], [9.313, 7.778, 24.751], [0.037, 7.737, 17.1], [0.249, 7.779, 23.226], [5.5, 7.777, 23.231], [2.913, 6.027, 24.327], [2.912, 2.53, 24.33], [4.062, 7.777, 24.755], [10.428, 2.871, 14.798], [2.913, 9.526, 24.329], [6.905, 2.528, 22.748], [6.869, 0.779, 24.701], [4.289, 7.681, 19.473], [3.307, 4.959, 16.803], [9.152, 0.521, 17.978], [4.314, 8.063, 17.131], [8.826, 0.503, 10.143], [4.642, 0.469, 17.889], [6.497, 3.416, 15.365], [2.802, 7.776, 20.904], [8.488, 3.562, 18.71], [5.933, 9.103, 18.825], [8.687, 4.991, 15.768], [1.752, 9.908, 16.109], [8.118, 5.307, 20.715], [6.434, 4.016, 18.034], [3.919, 9.208, 14.265], [6.754, 1.579, 17.164], [3.188, 9.415, 18.939], [0.026, 6.7, 14.981], [9.561, 2.47, 16.416]]}, "structure_after_r2SCAN": {"cell_angstrom": [10.5, 10.5, 30.0], "elements": "O O O Si O Si Si Si O O O O O O Si O Si Si O O O O O O Si O Si O O Si Si Si O Si O O O Si Si O O O O O O O O Si O O O Si O Si O O O O O O Si O Si O Si O Si O Si O Si O O O O O O O Hf O O O O O O Hf Hf Hf O Hf O Hf O O Hf O O O O O O O O O O Hf O O Hf O O O O Hf O Hf Hf O O O O Hf O Hf O O Hf O O O Hf Hf O O Hf Hf Hf Hf O Hf Hf O O Hf Ra Ra O La La O O O O O O Ra La Ra O O La O", "tags": "101000111111111001111000110001010101111100111011101011100000001001110000112112112122122211111222121211211222112211112222212112211111212222212221111111111111111111", "positions_angstrom": [[6.988, 6.659, 11.308], [4.009, 0.845, 5.84], [2.951, 10.285, 9.811], [4.506, 9.771, 5.955], [3.148, 3.468, 6.307], [2.521, 4.906, 6.904], [3.506, 5.081, 9.894], [7.829, 4.001, 9.31], [4.187, 9.636, 12.023], [8.888, 9.435, 12.583], [9.806, 1.898, 11.19], [0.559, 8.724, 13.722], [2.195, 5.298, 10.804], [6.086, 7.858, 13.467], [5.893, 1.222, 15.344], [4.399, 2.02, 8.2], [7.486, 9.611, 6.146], [5.089, 2.495, 9.571], [4.372, 0.649, 15.305], [1.504, 8.03, 9.625], [5.774, 9.848, 9.854], [7.993, 0.663, 6.005], [10.472, 0.589, 6.389], [8.596, 8.468, 5.732], [4.392, 10.381, 10.69], [6.825, 5.258, 9.11], [9.773, 7.464, 6.288], [3.448, 8.718, 5.244], [9.188, 4.302, 8.417], [1.501, 9.613, 9.989], [3.411, 1.947, 6.902], [6.972, 6.622, 12.937], [0.634, 7.739, 5.398], [9.395, 3.31, 11.797], [2.069, 1.305, 7.561], [0.833, 9.78, 11.441], [0.444, 7.004, 12.143], [10.288, 8.651, 12.161], [0.685, 5.681, 11.211], [6.691, 2.765, 9.302], [2.666, 6.396, 6.196], [0.243, 10.16, 8.785], [9.535, 8.374, 10.45], [4.192, 3.672, 10.177], [0.119, 4.408, 12.039], [9.349, 5.873, 6.215], [4.896, 1.417, 10.753], [0.338, 9.786, 14.943], [10.418, 5.971, 9.822], [8.902, 1.745, 8.283], [6.867, 0.412, 14.343], [9.834, 4.478, 6.929], [4.577, 6.073, 10.579], [6.728, 4.436, 14.981], [8.314, 4.027, 10.848], [1.863, 9.152, 7.084], [10.144, 7.732, 7.865], [6.03, 9.548, 5.373], [9.42, 3.087, 6.123], [0.948, 4.583, 7.078], [9.185, 1.55, 6.683], [3.348, 5.159, 8.261], [6.069, 6.353, 10.02], [7.209, 9.273, 7.709], [2.166, 7.961, 5.969], [8.837, 3.134, 13.3], [10.448, 7.524, 9.41], [8.4, 7.035, 13.608], [1.078, 0.036, 7.445], [4.611, 9.432, 7.552], [5.838, 8.989, 8.507], [5.655, 7.423, 8.896], [2.227, 3.344, 20.291], [9.31, 9.551, 15.441], [1.001, 3.631, 24.528], [4.853, 5.562, 18.488], [-0.419, 6.795, 20.767], [3.44, 0.122, 24.578], [5.908, 7.012, 17.129], [-0.276, 3.682, 20.976], [1.036, 1.884, 22.571], [6.804, 8.408, 16.045], [1.0, 0.131, 24.524], [6.253, 7.125, 24.528], [7.962, 8.546, 19.772], [4.878, 3.625, 23.054], [-0.37, 3.627, 23.052], [7.546, 5.374, 24.152], [0.342, 3.824, 15.773], [3.841, 1.998, 20.394], [5.06, 3.436, 20.86], [1.039, 5.354, 20.348], [5.686, 5.276, 15.946], [3.443, 3.624, 24.578], [4.877, 0.123, 23.056], [8.691, 0.126, 24.58], [7.5, 6.362, 18.182], [1.038, 8.875, 22.57], [0.594, 0.812, 14.467], [8.694, 3.626, 24.578], [6.601, 5.117, 13.497], [5.084, 7.28, 20.901], [9.009, 1.878, 22.762], [0.2, 8.646, 18.813], [4.104, 2.004, 18.43], [7.544, 8.873, 24.154], [9.014, 8.879, 22.764], [3.761, 1.873, 22.765], [6.17, 8.912, 20.476], [0.106, 2.19, 18.487], [6.288, 5.376, 22.569], [9.012, 5.376, 22.759], [2.019, 6.027, 18.52], [1.543, 7.7, 17.212], [-0.467, 5.125, 18.789], [9.517, 3.547, 17.561], [7.543, 1.876, 24.155], [3.763, 8.872, 22.762], [6.289, 8.87, 22.571], [6.252, 3.628, 24.525], [1.002, 7.124, 24.522], [1.345, 9.13, 20.398], [1.039, 5.372, 22.566], [7.636, 9.081, 14.291], [1.73, 6.534, 15.542], [3.763, 5.373, 22.762], [-0.373, 0.129, 23.055], [2.268, 0.536, 20.276], [-0.171, 0.106, 20.875], [5.082, 0.147, 20.757], [9.252, 7.136, 18.844], [0.679, 1.944, 20.395], [8.694, 7.124, 24.575], [-0.432, 7.115, 16.941], [-0.37, 7.125, 23.05], [4.881, 7.123, 23.055], [2.294, 5.373, 24.15], [2.293, 1.875, 24.153], [3.443, 7.123, 24.579], [9.948, 2.371, 14.745], [2.294, 8.872, 24.152], [6.286, 1.874, 22.572], [6.25, 0.124, 24.525], [3.756, 7.064, 19.3], [2.895, 4.468, 16.531], [8.642, 0.056, 17.97], [3.819, 7.536, 16.924], [8.688, 0.347, 10.096], [4.108, -0.206, 17.496], [6.042, 2.906, 15.116], [2.242, 7.125, 20.74], [7.899, 3.027, 18.558], [5.394, 8.507, 18.646], [8.176, 4.52, 15.715], [1.464, 9.429, 16.089], [7.522, 4.764, 20.523], [5.876, 3.381, 17.812], [3.484, 8.446, 14.025], [6.244, 1.052, 16.944], [2.681, 8.808, 18.808], [-0.383, 6.078, 14.839], [8.942, 1.971, 16.263]]}, "run_times": ["melt and quench of 2 cells with the learned potential PET-MAD, 64 runs (162 atoms): 2,928 to 5,736 s each on 4 vCPUs (AMD EPYC, Intel Xeon).", "r²SCAN relaxation, 128 runs (162 atoms): 255 to 2,929 s each on 16 vCPUs (AMD EPYC, Intel Xeon).", "HSE06 single point, 4 runs (162 atoms): 498 to 577 s each on 16 vCPUs (AMD EPYC)."]}